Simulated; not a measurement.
{"formula": "ScPO4", "space_group": "I4_1/amd", "property": "point defect", "of": {"defect": "C on O's site"}, "method": {"name": "r²SCAN supercell at one k-point, searched from several starting structures in PBEsol, relaxed in VASP, given its energies by single points in our DFT code, corrected for its size, and set against HSE06's band edges", "program": "VASP 6.6.1 for the supercells' structures, with our DFT code for their energies, our DFT code for the band edges and the permittivity, and pydefect 0.10.1 for the correction", "known_error": "Twenty-four acceptors' levels were 0.26 eV from measured ones on average, and mostly too deep; formation energies were 0.5 eV off for Schottky and Frenkel pairs, nearly all in halides, and a like calculation of neutral oxygen vacancies was 0.8 eV off. All those tests but the oxygen vacancies' had VASP's energies for the supercells, and not our DFT code's. The cells weren't relaxed again in our DFT code, which would usually change the energies only slightly. A capture's relaxation and emission peak are more sensitive to that."}, "notes": ["Charges from +4 to −2 were calculated, in a supercell of 96 atoms whose images lie 11.0 Å apart. There, at one mean-value k-point, away from Γ, VASP relaxed 24 defect structures with PBEsol, and then, with r²SCAN, the best at each charge that the defect held. A relaxation stops, often at its first step in the second functional, once it is predicted to gain under 4 meV more in the first or 8 meV in the second, and that gain is counted. One that runs out of steps may have up to 50 meV left. The size correction (after Kumagai and Oba) uses a static permittivity of 10.2 to 12.7 by axis.", "The remaining notes are on the crystal's structure and ground state.", "The gap in r²SCAN is typically 20 to 30% too narrow, by our tests."], "structure": {"origin_choice": 2, "cell": {"a": 6.591, "c": 5.793}, "sites": [["Sc", "4a", 0, 0.75, 0.125], ["P", "4b", 0, 0.25, 0.375], ["O", "16h", 0, 0.0698, 0.2065]], "relaxed_in": "r²SCAN", "starting_structure": "a measured one from the Crystallography Open Database"}, "values": {"host_band_gap_eV": 6.7, "stable_charges": [4, 2, 1, 0, -1, -2], "further_charges_may_be_stable": true, "transition_levels": [{"charges": "+4/+2", "above_valence_band_eV": 1.92, "below_conduction_band_eV": 4.78}, {"charges": "+2/+1", "above_valence_band_eV": 2.02, "below_conduction_band_eV": 4.68}, {"charges": "+1/0", "above_valence_band_eV": 2.64, "below_conduction_band_eV": 4.06}, {"charges": "0/-1", "above_valence_band_eV": 3.66, "below_conduction_band_eV": 3.04}, {"charges": "-1/-2", "above_valence_band_eV": 4.65, "below_conduction_band_eV": 2.04}], "formation_energy_with_fermi_level_at_valence_band_top_eV": {"+4": null, "+3": null, "+2": 0.03, "+1": 2.04, "0": 4.68, "-1": 8.34, "-2": 12.99}, "formation_energy_with_fermi_level_in_mid_gap_eV": 4.68, "growth_for_these_energies": {"favours_the_defect": "most", "chemical_potentials_from_elements_at_0_K_eV": {"C": 0.0, "O": -3.74}, "in_equilibrium_with": ["elemental C", "elemental P", "solid Sc₂O₃ from the Materials Project"]}, "unpaired_electrons": {"+4": 0, "+2": 0, "+1": 1, "0": 2, "-1": 1, "-2": 0}}, "ground_state": {"method": "r²SCAN", "program": "our DFT code", "energy_above_hull_meV_per_atom": 0, "magnetic_order": "none"}, "notes_on_the_results": {"notes": ["Aligned by the mean electrostatic potential, HSE06's valence-band top lies 0.81 eV below r²SCAN's, and its conduction-band bottom 0.65 eV above r²SCAN's, whose gap is 5.24 eV with the supercell's settings. Unless it is said below, a deep level stays put while those edges move, so its depth changes by that edge's shift.", "The formation energies and levels are from single points in our DFT code with r²SCAN, at the same k-point, on the structures that VASP relaxed: the perfect cell's and the defect's at charges of +4, +3, +2, +1, 0, −1 and −2, and also as the trapped hole distorts it. The elements' energies are our DFT code's too, as the chemical potentials are. The structures, the spins, the orbitals that decide which states count and the relaxation that follows a capture are VASP's. So are r²SCAN's own gap and band edges above, and the energy by which the perfect crystal traps a carrier, which therefore compares only roughly with the energies here.", "The level (+4/+2) takes more than one electron at once, but a charge between may be stable, so a negative U isn't shown.", "At a charge of −2, it has 1 P at 1.60 Å and 2 Sc at 2.03 to 2.10 Å, where O had 1 P at 1.54 Å and 2 Sc at 2.16 to 2.26 Å. At a charge of −1, with one unpaired electron and 72% of the atoms' spin on one C, it has 1 P at 1.65 Å and 2 Sc at 2.12 to 2.23 Å, where O had 1 P at 1.54 Å and 2 Sc at 2.16 to 2.26 Å. At a charge of 0, with two unpaired electrons and 67% of the atoms' spin on one C, it has 1 P at 1.70 Å and 2 Sc at 2.19 to 2.42 Å, where O had 1 P at 1.54 Å and 2 Sc at 2.16 to 2.26 Å. At a charge of +1, with one unpaired electron and 74% of the atoms' spin on one C, it has 1 O at 1.48 Å, 1 P at 1.75 Å and 1 Sc at 2.17 Å, where O had 1 P at 1.54 Å and 2 Sc at 2.16 to 2.26 Å (of which 1 Sc is now 2.93 Å away), and lies 0.7 Å off the site. At a charge of +2, it has 2 O at 1.53 Å, 1 P at 1.83 Å and 1 Sc at 2.17 Å, where O had 1 P at 1.54 Å and 2 Sc at 2.16 to 2.26 Å (of which 1 Sc is now 3.25 Å away), and lies 0.9 Å off the site.", "O₂ is taken as no richer than at 1000 K and 1 bar, and all else is at 0 K. With the Fermi level near enough to the valence-band top, or less than 0.20 eV below the conduction-band bottom, its energy may be below zero, and if so it would form until it had pushed the Fermi level back.", "The size correction reaches 2.2 eV, so the energy at a charge of +4 is less sure. Its structure at a charge of +4 isn't described here, and may differ by bonds that are broken or made. No charge more positive than +4 was calculated, though it may reach one, so a level may be missing, and the formation energy too high. Each charge's spin was chosen at a k-point that splits degenerate levels, and in PBEsol unless another came close there, so a higher one may be the true one. Only the nearest neighbours are listed, so longer bonds may be left out. HSE06 often makes so wide a gap too narrow, by a few tenths of an eV or, in the widest, by over 2 eV, so levels may lie further from one edge or both than is given, and one just inside the true gap may be missed. The edges' error also passes into the formation energies of charged states, and of those with a shallow or localised carrier.", "At one or more charges, the potentials at the distant atoms, on which the correction for the supercell's size is aligned, disagree among themselves. So that correction is unusually uncertain there, and the values that it's likeliest to spoil aren't given.", "With two or more holes, this defect may have a lower structure than the search found, since the atoms around it can then bond or move in more ways than were tried. So the values that this is likeliest to change aren't given, and the others are for the structures that were found."]}, "run_times": {"this_property": ["Our DFT code, r²SCAN single point, 10 runs: from 6 s (12 atoms, 72 k-points) to 55 s (96 atoms, 1 k-point, spin-polarised, charged cell) on 4 vCPUs (Intel Xeon), summing to 5.8 min.", "Our DFT code, HSE06 single point with band energies (12 atoms, 45 k-points, bands at 3 k-points): 20 s on 16 vCPUs (AMD EPYC).", "Our DFT code, r²SCAN single point with band energies (12 atoms, 192 k-points, bands at 4 k-points): 6 s on 4 vCPUs (AMD EPYC).", "Our DFT code, r²SCAN DFPT Γ-point phonons, permittivity and Born charges with their ground state (12 atoms, 72 k-points, further k-points of its own for the field's response): 12 s on 16 vCPUs (Intel Xeon).", "pydefect, finite-size charge corrections, 33 runs: 2 to 4 s each on 4 vCPUs, summing to 87 s.", "Our DFT code, r²SCAN single point with band energies (12 atoms, 192 k-points, bands at 18 k-points): 13 s on 4 vCPUs (Intel Xeon).", "Its runs, timed or not, include those on the perfect crystal, and any on an element, but not those behind its hull of competing phases."]}}